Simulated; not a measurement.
{"formula": "Ca3Cu2Ga4", "space_group": "C2/m", "property": "plasma frequency and Fermi velocity", "method": {"name": "r²SCAN", "program": "The DFT code and BoltzTraP2 26.3.1", "known_error": "In our tests on 28 metals, its plasma frequencies missed the measured ones by 13% in the median and were mostly too high, most of all in the magnets Fe and FeSn, at 1.7 and 2.6 times the measured."}, "notes": ["BoltzTraP2 interpolated the bands from 853 irreducible k-points. The sums over the Fermi surface are at 300 K, without spin–orbit coupling. The plasma frequency is Drude's, unscreened. All electrons are taken to have one mean free path λ, which isn't calculated. Correlations that make electrons heavier are left out."], "structure": {"cell": {"a": 10.621, "b": 4.332, "c": 8.453, "beta": 105.61}, "sites": [["Ca", "2a", 0, 0, 0], ["Ca", "4i", 0.3762, 0, 0.3097], ["Cu", "4i", 0.3267, 0, 0.6645], ["Ga", "4i", 0.1089, 0, 0.4227], ["Ga", "4i", 0.2744, 0, 0.928]], "relaxed_in": "r²SCAN", "starting_structure": "a calculated one from the Alexandria database"}, "values": {"plasma_frequency_eV": 3.57, "rms_fermi_velocity_1e5_m_per_s": 4.54, "resistivity_times_mean_free_path_1e-16_ohm_m2": 18.9, "lowest_plasma_frequency_eV": 2.95, "highest_plasma_frequency_eV": 4.28, "resistivity_times_mean_free_path_along_best_axis_1e-16_ohm_m2": 13.9, "resistivity_times_mean_free_path_along_worst_axis_1e-16_ohm_m2": 26.0}, "ground_state": {"method": "r²SCAN", "program": "dft", "energy_above_hull_meV_per_atom": 25, "magnetic_order": "none"}, "notes_on_the_results": {"notes": ["The plasma frequency is 4.28 eV along b, 3.34 at 14° from [10−1] and 2.95 along [101], with a root mean square of 3.57. On their own k-mesh, these sums have 0.49 states per eV and atom at the Fermi level.", "The resistivity times λ is 13.9 × 10⁻¹⁶ Ω m² along b, 20.6 at 17° from c and 26.0 at 17° from the normal to the bc plane, with a harmonic mean of 18.9.", "The remaining notes are on the crystal's structure and ground state.", "Another structure of this formula, one from Alexandria in space group C2/m too but with its atoms arranged differently, lies 7 meV per atom below the crystal."]}, "run_times": {"this_property": ["r²SCAN single point with band energies, 5 runs (9 atoms, 240 k-points): from 10 s (bands at 128 k-points) to 26 s (bands at 320 k-points) on 16 vCPUs, summing to 80 s.", "BoltzTraP2, band interpolation and Boltzmann transport, 3 runs (9 atoms): from 6 s (6 bands, 853 irreducible k-points) to 7 s (6 bands, 349 irreducible k-points) on 4 vCPUs (Intel Xeon), summing to 20 s.", "Together these used 23 vCPU-minutes."]}}